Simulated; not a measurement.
{"formula": "NaNb2O4(AsO4)", "space_group": "P2_1/c", "property": "band gap", "method": {"name": "HSE06, without phonons or spin–orbit coupling, but for the values that name the coupling", "program": "dft"}, "notes": ["HSE06's band edges were sought on its k-mesh, at points where the ground state's bands lie at or near their edges, and where its own levels pointed to a narrower gap. So a place that symmetry doesn't fix is usually taken from those bands, and is only rough.", "Coordinates of k are in the reciprocal axes of the conventional cell."], "values": {"band_gap_eV": 4.45, "gap_type": "indirect, but nearly direct", "valence_top_at": "zone-boundary point k = (0, 0.5, 0)", "conduction_bottom_at": "near k = (0.1, 0.03, 0.22)", "least_direct_gap_eV": 4.47, "least_direct_gap_at": "near k = (0, 0.44, 0)", "band_gap_with_spin_orbit_eV": 4.45}, "structure": {"cell": {"a": 4.904, "b": 8.568, "c": 15.104, "beta": 100.26}, "sites": [["Na", "4e", 0.0379, 0.0213, 0.1185], ["Nb", "4e", 0.0434, 0.0725, 0.6397], ["Nb", "4e", 0.4457, 0.2085, 0.4812], ["As", "4e", 0.3913, 0.7382, 0.2338], ["O", "4e", 0.1538, 0.1088, 0.3904], ["O", "4e", 0.1762, 0.6218, 0.7578], ["O", "4e", 0.199, 0.716, 0.9326], ["O", "4e", 0.2728, 0.5565, 0.2462], ["O", "4e", 0.2716, 0.123, 0.0033], ["O", "4e", 0.2939, 0.2434, 0.2014], ["O", "4e", 0.3116, 0.0478, 0.562], ["O", "4e", 0.395, 0.7172, 0.6243]], "relaxed_in": "r²SCAN", "starting_structure": "a calculated one from the Materials Project"}, "ground_state": {"method": "r²SCAN", "program": "dft", "energy_above_hull_meV_per_atom": 0, "band_gap_eV": 3.38, "magnetic_order": "none"}, "notes_on_the_results": {"notes": ["Spin–orbit coupling doesn't change the gap in r²SCAN on this structure, and so is taken not to change HSE06's."], "on_the_method": {"known_error": "In our tests on 35 oxides of early transition metals to which it gave over 4 eV, HSE06's gap was always wider than the measured one, mostly an edge of absorption, by 1.0 eV on average."}}, "run_times": {"this_property": ["HSE06 single point with band energies (48 atoms, 18 k-points, bands at 8 k-points): 65 s on 32 vCPUs (AMD EPYC).", "r²SCAN+SOC single point with band energies (48 atoms, 16 k-points, with a search for the band edges over many further k-points): 32 s on 16 vCPUs (AMD EPYC).", "Together these used 43 vCPU-minutes.", "Of these, the runs added for a study of the band edges with spin–orbit coupling (methods run: r²SCAN+SOC) used 8.5 vCPU-minutes.", "A calculation may also rest on runs that weren't added for it."]}}